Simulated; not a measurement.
{"material": "amorphous Al₀.₆Sc₀.₄O₁.₅ on GaSb", "family": "amorphous insulators on silicon, germanium and other cubic channels", "design": {"channel": "GaSb", "host": "Al", "guest": "Sc", "share": 0.4, "nitrogen": 0}, "what": "one periodic stack of amorphous Al₀.₆Sc₀.₄O₁.₅ and GaSb(001), with two interfaces", "formula": "Al42Ga48Sc28O117Sb40", "method": "A stack is periodic, with two abrupt interfaces on GaSb(001), and has no native oxide, interlayer, hydrogen or fixed charge. Both of the channel's faces end in Ga. The insulator has just enough extra anions to take the electrons of the faces' cut bonds. The insulator was melted and quenched between the faces by the learned potential PET-MAD, with every mass set to 25 u, under restraints that keep the channel whole, its back bonds free of anions, the anions apart and the film unpolarised. Then r²SCAN relaxed it for up to about eight steps at one k-point, with the channel's inner planes held, and lined up the two sides by the potentials at their atoms. The insulator's edges are medians over 6 cells of the glass alone, which PET-MAD quenched and r²SCAN relaxed. They are from PBE0 with 1/ε∞ of exact exchange, in one snapshot of PET-MAD's zero-point and 300 K vibrations. The channel's edges are HSE06's at r²SCAN's lattice, with the valence edge raised as spin–orbit coupling raises r²SCAN's. The code is our DFT code, but for the channel's lattice and spin–orbit shift and the glass's ε∞, which are VASP's.", "check_against_measurements": {"summary": "This method failed its check, against internal photoemission from one group on 12 channels and photoemission from seven groups on silicon. Between channels, a change in the insulator's conduction edge over the channel's valence edge was 0.68 eV off (root mean square), where 0.5 was allowed and predicting no change gives 0.70. A change of insulator was 0.69 eV off for electrons, against 0.64, and 0.87 for holes, against 0.92. Without silica, both were about twice as far off as predicting no change. Against internal photoemission, the conduction edges of insulators other than silica lay 0.5 eV too low on silicon, on average, and 0.5 eV too high on germanium. Barriers for holes were 0.7 eV too high on average, and Al₂O₃'s and HfO₂'s on silicon 0.9 to 2.3 eV too high. Nine of the alloy channels weren't compared, SiGe among them. The channel's gap, which the barrier for electrons subtracts, is unchecked, as are the density, the permittivity and the bonds.", "properties": {}}, "caveats": ["The potential feels no long-range field, and it sets where the ions near the interface end up, and so the interface's dipole. Melting eight pairs again in r²SCAN moved their mean barriers by up to 0.7 eV, and the standard errors leave that out.", "A stack has a gap if r²SCAN gives it over 0.3 eV at its one k-point. The others are averaged in, and the mean is unsound if they are the majority.", "By our own rule, a cell is partly crystallised if its cations' strongest Bragg peak is over half a perfect crystal's. Glassy ones have 0.15 to 0.4 of it, and some lie between.", "The hybrid's gaps of these glasses can miss those of real films by about 2 eV either way. Silica's is 9.9 eV against a measured 8.9 (Afanas'ev and Stesmans, 2000)."], "against_photoemission": "This very pair wasn't compared. In the check's Al₂O₃ on GaSb, the insulator's conduction edge over the channel's valence edge is within 0.1 eV of one group's measured value, and the barrier for holes is 1.14 eV above what follows from that group's gap of the insulator. This design may miss by another amount.", "this_stack": {"electron_barrier_ev": 2.043, "hole_barrier_ev": 3.954, "r2scan_gap_at_one_k_point_ev": 0.926}, "mean_of_all_stacks": {"electron_barrier_ev": 2.266, "hole_barrier_ev": 3.733, "percent_with_a_gap": 100.0}, "partly_crystallised": false, "strongest_bragg_peak_of_the_cations": 0.142, "mean_atom_of_the_channel_faces": {"bonds_to_insulator_anions": 1.938, "bonds_to_insulator_cations": 0.125, "bonds_along_the_face": 0.0, "share_with_under_four_bonds": 0.25}, "largest_force_left_ev_angstrom": 0.265, "quench_ps": 13.8, "structure_from_learned_potential": {"lattice_angstrom": [[12.272, 0.0, 0.0], [0.0, 12.272, 0.0], [0.0, 0.0, 33.393]], "sites_fractional": [["Ga", 0.9687, 0.9874, 0.4747], ["Ga", 0.2932, 0.2976, 0.4634], ["Ga", 0.0231, 0.5366, 0.466], ["Ga", 0.2379, 0.7261, 0.4466], ["Ga", 0.5444, 0.041, 0.4661], ["Ga", 0.749, 0.2201, 0.4601], ["Ga", 0.5829, 0.4772, 0.4664], ["Ga", 0.7618, 0.7954, 0.4685], ["Sb", 0.1297, 0.3876, 0.4191], ["Sb", 0.378, 0.1293, 0.4202], ["Sb", 0.1081, 0.8737, 0.4143], ["Sb", 0.3908, 0.6035, 0.4147], ["Sb", 0.6397, 0.3535, 0.4095], ["Sb", 0.8868, 0.1126, 0.4145], ["Sb", 0.6211, 0.8832, 0.4162], ["Sb", 0.8727, 0.6397, 0.4207], ["Ga", 0.0048, 0.251, 0.3707], ["Ga", 0.2426, 0.994, 0.3696], ["Ga", 0.9965, 0.748, 0.3676], ["Ga", 0.2545, 0.5039, 0.3678], ["Ga", 0.4932, 0.2456, 0.367], ["Ga", 0.7508, 0.9989, 0.3687], ["Ga", 0.4947, 0.7468, 0.3699], ["Ga", 0.7567, 0.5063, 0.3698], ["Sb", 0.125, 0.125, 0.3216], ["Sb", 0.375, 0.375, 0.3216], ["Sb", 0.125, 0.625, 0.3216], ["Sb", 0.375, 0.875, 0.3216], ["Sb", 0.625, 0.125, 0.3216], ["Sb", 0.875, 0.375, 0.3216], ["Sb", 0.625, 0.625, 0.3216], ["Sb", 0.875, 0.875, 0.3216], ["Ga", 0.0, 0.0, 0.2756], ["Ga", 0.25, 0.25, 0.2756], ["Ga", 0.0, 0.5, 0.2756], ["Ga", 0.25, 0.75, 0.2756], ["Ga", 0.5, 0.0, 0.2756], ["Ga", 0.75, 0.25, 0.2756], ["Ga", 0.5, 0.5, 0.2756], ["Ga", 0.75, 0.75, 0.2756], ["Sb", 0.125, 0.375, 0.2297], ["Sb", 0.375, 0.125, 0.2297], ["Sb", 0.125, 0.875, 0.2297], ["Sb", 0.375, 0.625, 0.2297], ["Sb", 0.625, 0.375, 0.2297], ["Sb", 0.875, 0.125, 0.2297], ["Sb", 0.625, 0.875, 0.2297], ["Sb", 0.875, 0.625, 0.2297], ["Ga", 0.0, 0.25, 0.1838], ["Ga", 0.25, 0.0, 0.1838], ["Ga", 0.0, 0.75, 0.1838], ["Ga", 0.25, 0.5, 0.1838], ["Ga", 0.5, 0.25, 0.1838], ["Ga", 0.75, 0.0, 0.1838], ["Ga", 0.5, 0.75, 0.1838], ["Ga", 0.75, 0.5, 0.1838], ["Sb", 0.125, 0.125, 0.1378], ["Sb", 0.375, 0.375, 0.1378], ["Sb", 0.125, 0.625, 0.1378], ["Sb", 0.375, 0.875, 0.1378], ["Sb", 0.625, 0.125, 0.1378], ["Sb", 0.875, 0.375, 0.1378], ["Sb", 0.625, 0.625, 0.1378], ["Sb", 0.875, 0.875, 0.1378], ["Ga", 0.0023, 0.9986, 0.0907], ["Ga", 0.2497, 0.2544, 0.0941], ["Ga", 0.9955, 0.5041, 0.0907], ["Ga", 0.2536, 0.7463, 0.0901], ["Ga", 0.5083, 0.9943, 0.0932], ["Ga", 0.7489, 0.2527, 0.0895], ["Ga", 0.5046, 0.4913, 0.0895], ["Ga", 0.7542, 0.7486, 0.0921], ["Sb", 0.1278, 0.3787, 0.0463], ["Sb", 0.3862, 0.1335, 0.0531], ["Sb", 0.1373, 0.88, 0.0446], ["Sb", 0.3768, 0.6217, 0.0409], ["Sb", 0.6496, 0.3963, 0.0415], ["Sb", 0.8816, 0.1233, 0.043], ["Sb", 0.6396, 0.8789, 0.0468], ["Sb", 0.8853, 0.6399, 0.0426], ["Ga", 0.0419, 0.2211, 0.003], ["Ga", 0.2573, 0.0242, 0.0068], ["Ga", 0.9956, 0.7869, 0.9962], ["Ga", 0.2354, 0.5065, 0.9955], ["Ga", 0.5317, 0.2427, 0.0123], ["Ga", 0.7929, 0.9693, 0.996], ["Ga", 0.5269, 0.7399, 0.003], ["Ga", 0.7609, 0.583, 0.9813], ["Al", 0.1766, 0.7424, 0.9157], ["O", 0.6315, 0.1076, 0.8913], ["O", 0.7888, 0.5588, 0.5595], ["O", 0.849, 0.9024, 0.493], ["O", 0.196, 0.4942, 0.9455], ["O", 0.1152, 0.3938, 0.6357], ["O", 0.5136, 0.8209, 0.9558], ["O", 0.4865, 0.7726, 0.5581], ["Sc", 0.7418, 0.1985, 0.7837], ["Al", 0.5672, 0.3591, 0.7784], ["Sc", 0.7774, 0.2826, 0.6081], ["O", 0.3047, 0.3461, 0.6794], ["O", 0.124, 0.5949, 0.7796], ["O", 0.945, 0.7584, 0.7816], ["O", 0.3687, 0.5847, 0.7177], ["Sc", 0.2195, 0.75, 0.8297], ["O", 0.4384, 0.1336, 0.6879], ["O", 0.0315, 0.2534, 0.9467], ["O", 0.1657, 0.8567, 0.7911], ["O", 0.0859, 0.2979, 0.7088], ["O", 0.7167, 0.7058, 0.808], ["O", 0.4424, 0.1854, 0.8725], ["Al", 0.6631, 0.6833, 0.7589], ["Al", 0.5611, 0.1461, 0.8433], ["O", 0.1098, 0.985, 0.4987], ["O", 0.0523, 0.3193, 0.7941], ["O", 0.9027, 0.3114, 0.8774], ["O", 0.3181, 0.6327, 0.5372], ["O", 0.1192, 0.5386, 0.5655], ["O", 0.6314, 0.9545, 0.551], ["O", 0.5478, 0.5344, 0.6649], ["Al", 0.934, 0.6669, 0.9172], ["O", 0.3444, 0.3343, 0.5127], ["O", 0.4904, 0.4723, 0.7883], ["O", 0.4778, 0.1523, 0.579], ["Al", 0.8007, 0.4647, 0.751], ["O", 0.7746, 0.9063, 0.7795], ["O", 0.2626, 0.1781, 0.9107], ["O", 0.2898, 0.7807, 0.9415], ["Al", 0.0419, 0.6431, 0.5945], ["Al", 0.8916, 0.2308, 0.5371], ["O", 0.1966, 0.7364, 0.7048], ["Al", 0.2333, 0.7085, 0.6536], ["O", 0.0471, 0.7373, 0.944], ["O", 0.2571, 0.8333, 0.6286], ["Al", 0.6816, 0.1451, 0.9397], ["O", 0.5524, 0.1814, 0.9624], ["Al", 0.8267, 0.4488, 0.5226], ["O", 0.1484, 0.8417, 0.8787], ["Sc", 0.0211, 0.4102, 0.5773], ["Al", 0.1393, 0.1467, 0.9344], ["Sc", 0.4271, 0.8226, 0.777], ["Sc", 0.9244, 0.1583, 0.9074], ["O", 0.2888, 0.302, 0.8249], ["O", 0.5047, 0.3054, 0.6474], ["Sc", 0.8921, 0.3817, 0.9314], ["O", 0.6802, 0.7219, 0.5865], ["Al", 0.8298, 0.29, 0.6861], ["Al", 0.176, 0.6327, 0.5332], ["O", 0.0182, 0.8758, 0.7262], ["Sc", 0.0851, 0.088, 0.5473], ["O", 0.3421, 0.9489, 0.7533], ["O", 0.5595, 0.8647, 0.8139], ["Sc", 0.7872, 0.0173, 0.542], ["O", 0.7078, 0.4937, 0.4963], ["O", 0.6695, 0.7423, 0.5082], ["O", 0.0561, 0.0485, 0.7784], ["Al", 0.4307, 0.5825, 0.7664], ["O", 0.3526, 0.648, 0.6379], ["Al", 0.9837, 0.9733, 0.6879], ["O", 0.9737, 0.9254, 0.8286], ["O", 0.9312, 0.0949, 0.5173], ["O", 0.4641, 0.2927, 0.7447], ["O", 0.6166, 0.9867, 0.6703], ["O", 0.1395, 0.6347, 0.4824], ["Sc", 0.8455, 0.8049, 0.828], ["O", 0.8923, 0.1705, 0.8009], ["O", 0.5014, 0.5402, 0.5043], ["O", 0.9599, 0.531, 0.6139], ["O", 0.6857, 0.0621, 0.8239], ["O", 0.7095, 0.5662, 0.7359], ["Sc", 0.4478, 0.071, 0.7457], ["O", 0.1527, 0.5232, 0.7046], ["O", 0.6615, 0.1176, 0.486], ["Al", 0.4309, 0.2783, 0.6907], ["O", 0.8282, 0.3025, 0.4962], ["O", 0.7209, 0.2088, 0.663], ["O", 0.3513, 0.9987, 0.965], ["O", 0.9262, 0.7564, 0.8766], ["O", 0.9057, 0.5174, 0.7784], ["Al", 0.0338, 0.8886, 0.7803], ["O", 0.7853, 0.4485, 0.9632], ["Al", 0.9667, 0.0723, 0.8268], ["Al", 0.7258, 0.0075, 0.8715], ["O", 0.1299, 0.7384, 0.5656], ["Sc", 0.4229, 0.8131, 0.6162], ["Sc", 0.332, 0.2241, 0.5652], ["O", 0.6997, 0.4134, 0.6316], ["O", 0.5421, 0.9194, 0.7427], ["O", 0.2992, 0.8784, 0.5525], ["Al", 0.9871, 0.6243, 0.7645], ["Al", 0.6251, 0.7695, 0.8429], ["Sc", 0.397, 0.4803, 0.5451], ["Sc", 0.0072, 0.9037, 0.8922], ["Sc", 0.0044, 0.1955, 0.7499], ["O", 0.2587, 0.3983, 0.7577], ["O", 0.523, 0.6891, 0.7617], ["O", 0.0476, 0.0415, 0.9229], ["O", 0.4301, 0.9645, 0.8965], ["Al", 0.0544, 0.7613, 0.6893], ["O", 0.7077, 0.3596, 0.7633], ["O", 0.806, 0.6773, 0.9394], ["Sc", 0.729, 0.0794, 0.6984], ["O", 0.7214, 0.0117, 0.9512], ["Al", 0.0151, 0.3008, 0.8455], ["Sc", 0.2254, 0.0227, 0.7835], ["O", 0.581, 0.6932, 0.8824], ["O", 0.8662, 0.0376, 0.8738], ["Al", 0.3019, 0.1933, 0.859], ["O", 0.448, 0.0098, 0.5094], ["Al", 0.1205, 0.5105, 0.9012], ["O", 0.2203, 0.2117, 0.6166], ["Al", 0.5025, 0.0197, 0.5585], ["Al", 0.2266, 0.6218, 0.738], ["Al", 0.6272, 0.812, 0.5517], ["O", 0.8486, 0.9535, 0.5887], ["Sc", 0.072, 0.226, 0.6525], ["O", 0.0296, 0.2423, 0.5599], ["O", 0.5981, 0.2588, 0.8143], ["O", 0.9803, 0.5299, 0.9156], ["O", 0.2773, 0.06, 0.8389], ["Sc", 0.0079, 0.5186, 0.67], ["O", 0.4704, 0.964, 0.6079], ["O", 0.8626, 0.3624, 0.5653], ["Sc", 0.7178, 0.5351, 0.674], ["O", 0.0778, 0.9518, 0.585], ["O", 0.9295, 0.737, 0.5896], ["Sc", 0.6518, 0.7511, 0.9273], ["O", 0.6466, 0.0949, 0.7503], ["O", 0.2466, 0.1105, 0.5366], ["O", 0.0394, 0.1, 0.6894], ["O", 0.9735, 0.6574, 0.7119], ["Al", 0.1869, 0.8599, 0.5836], ["Al", 0.957, 0.876, 0.6017], ["Al", 0.3697, 0.7654, 0.5278], ["O", 0.3235, 0.8139, 0.4816], ["Al", 0.6365, 0.9685, 0.7846], ["O", 0.3179, 0.6655, 0.7832], ["O", 0.965, 0.4809, 0.5118], ["Al", 0.5564, 0.4288, 0.6272], ["O", 0.625, 0.648, 0.9776], ["Sc", 0.6368, 0.5893, 0.5423], ["Sc", 0.5219, 0.1035, 0.6387], ["O", 0.4968, 0.7724, 0.6717], ["O", 0.1095, 0.4085, 0.8633], ["O", 0.0463, 0.1632, 0.8579], ["O", 0.6928, 0.7776, 0.7183], ["O", 0.1769, 0.6319, 0.8803], ["O", 0.1647, 0.1337, 0.9872], ["O", 0.7808, 0.1692, 0.5661], ["Al", 0.4485, 0.6302, 0.6761], ["Al", 0.3905, 0.8769, 0.9379], ["O", 0.3538, 0.8411, 0.8316], ["O", 0.8004, 0.2232, 0.94], ["O", 0.5327, 0.4878, 0.5796], ["O", 0.8471, 0.4297, 0.7005], ["O", 0.9166, 0.279, 0.6437], ["O", 0.8441, 0.9672, 0.6984], ["O", 0.3013, 0.1564, 0.7598], ["Al", 0.5881, 0.8625, 0.6967], ["Al", 0.3359, 0.2872, 0.775], ["Sc", 0.2772, 0.9757, 0.5019], ["Al", 0.1955, 0.3896, 0.7107], ["Sc", 0.8389, 0.8339, 0.733], ["Al", 0.2514, 0.349, 0.629], ["O", 0.848, 0.2041, 0.7275], ["O", 0.3316, 0.3841, 0.5891], ["O", 0.7167, 0.8623, 0.8709], ["O", 0.4813, 0.0539, 0.8109], ["O", 0.9001, 0.8839, 0.9758], ["Al", 0.3953, 0.9731, 0.8452], ["O", 0.0964, 0.6684, 0.6444], ["Sc", 0.1614, 0.4313, 0.8057], ["O", 0.8004, 0.6422, 0.6498], ["Al", 0.8074, 0.6582, 0.5978], ["Sc", 0.4251, 0.1124, 0.9257], ["O", 0.0044, 0.8651, 0.6534]]}, "structure_after_r2scan": {"lattice_angstrom": [[12.272, 0.0, 0.0], [0.0, 12.272, 0.0], [0.0, 0.0, 33.393]], "sites_fractional": [["Ga", 0.9735, 0.9775, 0.4732], ["Ga", 0.2875, 0.2763, 0.4659], ["Ga", 0.0212, 0.5262, 0.4652], ["Ga", 0.2364, 0.7166, 0.4465], ["Ga", 0.5398, 0.0318, 0.4636], ["Ga", 0.7445, 0.2112, 0.4572], ["Ga", 0.5714, 0.4721, 0.4659], ["Ga", 0.7604, 0.7847, 0.4682], ["Sb", 0.1306, 0.3779, 0.4203], ["Sb", 0.3792, 0.1248, 0.4181], ["Sb", 0.1095, 0.8656, 0.4143], ["Sb", 0.3921, 0.6006, 0.4142], ["Sb", 0.6371, 0.3505, 0.4094], ["Sb", 0.8881, 0.1076, 0.414], ["Sb", 0.6233, 0.8769, 0.4158], ["Sb", 0.8726, 0.6339, 0.4209], ["Ga", 0.0026, 0.2483, 0.3705], ["Ga", 0.2416, 0.9921, 0.3696], ["Ga", 0.9933, 0.7441, 0.367], ["Ga", 0.2525, 0.4987, 0.3684], ["Ga", 0.4927, 0.2456, 0.3662], ["Ga", 0.7503, 0.9973, 0.3684], ["Ga", 0.4954, 0.7466, 0.3694], ["Ga", 0.7553, 0.5041, 0.37], ["Sb", 0.125, 0.125, 0.3216], ["Sb", 0.375, 0.375, 0.3216], ["Sb", 0.125, 0.625, 0.3216], ["Sb", 0.375, 0.875, 0.3216], ["Sb", 0.625, 0.125, 0.3216], ["Sb", 0.875, 0.375, 0.3216], ["Sb", 0.625, 0.625, 0.3216], ["Sb", 0.875, 0.875, 0.3216], ["Ga", 0.0, 0.0, 0.2756], ["Ga", 0.25, 0.25, 0.2756], ["Ga", 0.0, 0.5, 0.2756], ["Ga", 0.25, 0.75, 0.2756], ["Ga", 0.5, 0.0, 0.2756], ["Ga", 0.75, 0.25, 0.2756], ["Ga", 0.5, 0.5, 0.2756], ["Ga", 0.75, 0.75, 0.2756], ["Sb", 0.125, 0.375, 0.2297], ["Sb", 0.375, 0.125, 0.2297], ["Sb", 0.125, 0.875, 0.2297], ["Sb", 0.375, 0.625, 0.2297], ["Sb", 0.625, 0.375, 0.2297], ["Sb", 0.875, 0.125, 0.2297], ["Sb", 0.625, 0.875, 0.2297], ["Sb", 0.875, 0.625, 0.2297], ["Ga", 0.0, 0.25, 0.1838], ["Ga", 0.25, 0.0, 0.1838], ["Ga", 0.0, 0.75, 0.1838], ["Ga", 0.25, 0.5, 0.1838], ["Ga", 0.5, 0.25, 0.1838], ["Ga", 0.75, 0.0, 0.1838], ["Ga", 0.5, 0.75, 0.1838], ["Ga", 0.75, 0.5, 0.1838], ["Sb", 0.125, 0.125, 0.1378], ["Sb", 0.375, 0.375, 0.1378], ["Sb", 0.125, 0.625, 0.1378], ["Sb", 0.375, 0.875, 0.1378], ["Sb", 0.625, 0.125, 0.1378], ["Sb", 0.875, 0.375, 0.1378], ["Sb", 0.625, 0.625, 0.1378], ["Sb", 0.875, 0.875, 0.1378], ["Ga", 0.9983, 0.001, 0.0903], ["Ga", 0.2452, 0.2584, 0.0939], ["Ga", 0.9918, 0.5077, 0.0898], ["Ga", 0.2482, 0.7488, 0.0896], ["Ga", 0.5042, 0.9988, 0.093], ["Ga", 0.7446, 0.2547, 0.0896], ["Ga", 0.5003, 0.4935, 0.0889], ["Ga", 0.7505, 0.7516, 0.0914], ["Sb", 0.1192, 0.3778, 0.0445], ["Sb", 0.3766, 0.1341, 0.0518], ["Sb", 0.127, 0.8792, 0.0429], ["Sb", 0.3647, 0.6206, 0.0394], ["Sb", 0.644, 0.3961, 0.0406], ["Sb", 0.8696, 0.1215, 0.0424], ["Sb", 0.6313, 0.8803, 0.0457], ["Sb", 0.8739, 0.6386, 0.0403], ["Ga", 0.0249, 0.223, 0.0021], ["Ga", 0.2425, 0.0287, 0.0061], ["Ga", 0.9791, 0.791, 0.9944], ["Ga", 0.2208, 0.506, 0.9925], ["Ga", 0.5198, 0.2451, 0.0106], ["Ga", 0.7774, 0.9727, 0.9929], ["Ga", 0.5081, 0.7467, 0.0032], ["Ga", 0.7396, 0.5883, 0.9798], ["Al", 0.1555, 0.7431, 0.9138], ["O", 0.6027, 0.1105, 0.8888], ["O", 0.7845, 0.547, 0.5575], ["O", 0.8495, 0.8946, 0.4901], ["O", 0.1745, 0.4949, 0.9429], ["O", 0.092, 0.3663, 0.6273], ["O", 0.4929, 0.8301, 0.9563], ["O", 0.4839, 0.7632, 0.5585], ["Sc", 0.7032, 0.1989, 0.7776], ["Al", 0.5333, 0.3613, 0.776], ["Sc", 0.745, 0.261, 0.602], ["O", 0.2638, 0.3251, 0.6756], ["O", 0.0959, 0.5942, 0.7762], ["O", 0.9169, 0.7628, 0.7806], ["O", 0.3402, 0.5801, 0.7148], ["Sc", 0.1908, 0.7505, 0.8275], ["O", 0.4155, 0.1292, 0.6853], ["O", 0.0086, 0.2532, 0.9455], ["O", 0.1343, 0.858, 0.7897], ["O", 0.0421, 0.3029, 0.7048], ["O", 0.6863, 0.7067, 0.8091], ["O", 0.4126, 0.1848, 0.8688], ["Al", 0.6334, 0.6877, 0.7602], ["Al", 0.5303, 0.1452, 0.8399], ["O", 0.111, 0.9739, 0.4999], ["O", 0.016, 0.3214, 0.7911], ["O", 0.877, 0.3167, 0.8755], ["O", 0.3144, 0.6253, 0.537], ["O", 0.1106, 0.5347, 0.5635], ["O", 0.6288, 0.9437, 0.5491], ["O", 0.5319, 0.5431, 0.6637], ["Al", 0.9121, 0.6692, 0.916], ["O", 0.3496, 0.3324, 0.5108], ["O", 0.4563, 0.4731, 0.7868], ["O", 0.4783, 0.1477, 0.5751], ["Al", 0.7747, 0.4688, 0.7535], ["O", 0.7425, 0.9022, 0.777], ["O", 0.2355, 0.1791, 0.908], ["O", 0.27, 0.7818, 0.9385], ["Al", 0.0359, 0.6404, 0.5919], ["Al", 0.8856, 0.222, 0.5341], ["O", 0.1731, 0.7375, 0.7033], ["Al", 0.2123, 0.711, 0.6522], ["O", 0.027, 0.739, 0.9418], ["O", 0.2406, 0.8355, 0.6279], ["Al", 0.6575, 0.1462, 0.937], ["O", 0.53, 0.1836, 0.9601], ["Al", 0.8173, 0.4367, 0.5198], ["O", 0.1248, 0.8428, 0.8767], ["Sc", 0.0064, 0.4075, 0.5727], ["Al", 0.1154, 0.1467, 0.9336], ["Sc", 0.3971, 0.8212, 0.7751], ["Sc", 0.8998, 0.1627, 0.9051], ["O", 0.2559, 0.2989, 0.8208], ["O", 0.4744, 0.3129, 0.6493], ["Sc", 0.8637, 0.3845, 0.9297], ["O", 0.68, 0.7075, 0.5875], ["Al", 0.7838, 0.3221, 0.6806], ["Al", 0.173, 0.6271, 0.5321], ["O", 0.9913, 0.88, 0.7247], ["Sc", 0.0891, 0.0904, 0.546], ["O", 0.3116, 0.9453, 0.7508], ["O", 0.5303, 0.863, 0.8124], ["Sc", 0.7837, 0.0059, 0.5364], ["O", 0.6996, 0.4861, 0.4946], ["O", 0.6702, 0.7348, 0.5093], ["O", 0.0249, 0.0516, 0.7755], ["Al", 0.3999, 0.5828, 0.764], ["O", 0.3281, 0.6449, 0.6355], ["Al", 0.9528, 0.9735, 0.6861], ["O", 0.9426, 0.93, 0.8271], ["O", 0.9333, 0.0876, 0.5148], ["O", 0.4308, 0.2946, 0.7421], ["O", 0.5895, 0.9757, 0.6698], ["O", 0.1372, 0.6262, 0.4811], ["Sc", 0.8169, 0.8055, 0.8273], ["O", 0.8546, 0.1643, 0.7923], ["O", 0.497, 0.5342, 0.5061], ["O", 0.9479, 0.5309, 0.6096], ["O", 0.6535, 0.0629, 0.8204], ["O", 0.6848, 0.571, 0.7384], ["Sc", 0.4186, 0.0659, 0.7421], ["O", 0.1178, 0.5229, 0.7003], ["O", 0.6588, 0.1071, 0.4831], ["Al", 0.396, 0.2713, 0.689], ["O", 0.8232, 0.2947, 0.4932], ["O", 0.6623, 0.1687, 0.6437], ["O", 0.3285, 0.0027, 0.9618], ["O", 0.9025, 0.758, 0.8749], ["O", 0.8774, 0.526, 0.7805], ["Al", 0.0034, 0.8938, 0.7791], ["O", 0.7538, 0.4578, 0.9569], ["Al", 0.9317, 0.0774, 0.8235], ["Al", 0.6977, 0.0133, 0.8682], ["O", 0.1257, 0.7345, 0.5636], ["Sc", 0.4051, 0.8139, 0.6139], ["Sc", 0.3328, 0.2186, 0.5608], ["O", 0.6846, 0.3951, 0.6483], ["O", 0.5131, 0.9131, 0.7414], ["O", 0.296, 0.8714, 0.5522], ["Al", 0.9595, 0.6296, 0.7641], ["Al", 0.5964, 0.7744, 0.8437], ["Sc", 0.3939, 0.472, 0.5471], ["Sc", 0.9854, 0.905, 0.8901], ["Sc", 0.9632, 0.1975, 0.7453], ["O", 0.2218, 0.3934, 0.7525], ["O", 0.4936, 0.6881, 0.7589], ["O", 0.0227, 0.0451, 0.9192], ["O", 0.4054, 0.9656, 0.8937], ["Al", 0.0334, 0.7689, 0.6883], ["O", 0.6752, 0.3659, 0.7613], ["O", 0.7859, 0.6855, 0.9389], ["Sc", 0.7008, 0.0798, 0.6922], ["O", 0.7023, 0.0136, 0.9483], ["Al", 0.9878, 0.3068, 0.8435], ["Sc", 0.1949, 0.0232, 0.7803], ["O", 0.5561, 0.7027, 0.8845], ["O", 0.835, 0.0504, 0.8693], ["Al", 0.2719, 0.1929, 0.8561], ["O", 0.446, 0.0002, 0.5076], ["Al", 0.0967, 0.5118, 0.8989], ["O", 0.217, 0.1887, 0.6041], ["Al", 0.5032, 0.0135, 0.5561], ["Al", 0.1969, 0.6183, 0.7346], ["Al", 0.626, 0.8017, 0.5536], ["O", 0.8386, 0.9464, 0.5848], ["Sc", 0.0232, 0.2292, 0.6508], ["O", 0.0197, 0.2397, 0.5568], ["O", 0.5644, 0.2572, 0.81], ["O", 0.9572, 0.5317, 0.9141], ["O", 0.2481, 0.0598, 0.8358], ["Sc", 0.9612, 0.5411, 0.6692], ["O", 0.461, 0.9585, 0.6037], ["O", 0.8448, 0.351, 0.5635], ["Sc", 0.695, 0.5547, 0.6782], ["O", 0.0695, 0.9499, 0.5825], ["O", 0.9226, 0.7332, 0.5861], ["Sc", 0.6318, 0.7614, 0.9282], ["O", 0.615, 0.0902, 0.7455], ["O", 0.2464, 0.1182, 0.5249], ["O", 0.9997, 0.1034, 0.6889], ["O", 0.9468, 0.6692, 0.7116], ["Al", 0.178, 0.8584, 0.5813], ["Al", 0.9481, 0.8732, 0.5986], ["Al", 0.3682, 0.7569, 0.5277], ["O", 0.3214, 0.8049, 0.4813], ["Al", 0.6056, 0.9667, 0.7822], ["O", 0.2876, 0.6657, 0.7799], ["O", 0.9577, 0.4691, 0.5103], ["Al", 0.5439, 0.425, 0.6321], ["O", 0.6055, 0.6562, 0.9771], ["Sc", 0.6335, 0.5804, 0.5422], ["Sc", 0.5097, 0.0986, 0.6367], ["O", 0.4701, 0.7693, 0.6703], ["O", 0.0832, 0.4126, 0.8598], ["O", 0.0131, 0.1678, 0.8531], ["O", 0.6672, 0.7694, 0.7156], ["O", 0.1517, 0.6338, 0.8778], ["O", 0.1438, 0.1321, 0.9856], ["O", 0.7755, 0.1565, 0.5607], ["Al", 0.422, 0.629, 0.6742], ["Al", 0.3694, 0.8796, 0.9362], ["O", 0.3244, 0.8413, 0.8292], ["O", 0.7746, 0.227, 0.9373], ["O", 0.5363, 0.4702, 0.5817], ["O", 0.8292, 0.4471, 0.7025], ["O", 0.8696, 0.2725, 0.6421], ["O", 0.8138, 0.9645, 0.6959], ["O", 0.2717, 0.1537, 0.7551], ["Al", 0.5608, 0.8566, 0.6961], ["Al", 0.3016, 0.2849, 0.7711], ["Sc", 0.2767, 0.9673, 0.5003], ["Al", 0.1581, 0.3874, 0.705], ["Sc", 0.8121, 0.8327, 0.7312], ["Al", 0.2283, 0.3225, 0.6228], ["O", 0.7944, 0.2185, 0.7179], ["O", 0.3169, 0.3753, 0.5873], ["O", 0.692, 0.8684, 0.8686], ["O", 0.4511, 0.0515, 0.8077], ["O", 0.8865, 0.8894, 0.9725], ["Al", 0.3657, 0.9733, 0.843], ["O", 0.0742, 0.6751, 0.6427], ["Sc", 0.1291, 0.4314, 0.8011], ["O", 0.8083, 0.6258, 0.6498], ["Al", 0.8103, 0.6427, 0.5963], ["Sc", 0.4015, 0.1148, 0.9232], ["O", 0.9837, 0.8691, 0.6515]]}, "definitions": "The barrier for holes is the channel's valence edge less the insulator's, and that for electrons is the insulator's conduction edge less the channel's. By our own rule, the glass's valence edge passes over one filled level for every 20 anions, which in oxides usually puts it 0.2 to 0.7 eV under the highest, and with nitrogen can put it further. Its conduction edge passes over up to as many empty levels that are spread over fewer than ten atoms.", "run_times": ["r²SCAN and HSE06 on the channel's crystal in our DFT code (8 atoms): 64 s on 16 vCPUs (AMD EPYC).", "melt, quench and vibrations of the glass with PET-MAD, 6 runs (120 atoms): 1,468 to 2,858 s each on 4 vCPUs (AMD EPYC, Intel Xeon).", "r²SCAN relaxation of the glass in our DFT code, 6 runs (120 atoms): 139 to 681 s each on 16 vCPUs (AMD EPYC).", "levels of the glass in our DFT code, once with HSE06 and twice with dielectric-dependent PBE0, 6 runs (120 atoms): 236 to 462 s each on 16 vCPUs (AMD EPYC, Intel Xeon).", "melt and quench of the insulator on the channel with PET-MAD, 10 runs (275 atoms): 734 to 2,001 s each on 16 vCPUs (AMD EPYC, Intel Xeon).", "r²SCAN relaxation of the stack in our DFT code, 10 runs (275 atoms): 296 to 465 s each on 16 vCPUs (AMD EPYC, Intel Xeon)."]}